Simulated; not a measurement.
{"formula": "Zr3Ni6Si2", "space_group": "Im-3m", "property": "electron–phonon coupling and superconductivity", "method": {"name": "An attempt at harmonic phonons and their coupling to the electrons by linear response in r²SCAN, without spin–orbit coupling, and then at the isotropic Eliashberg equations, with an assumed μ* of 0.13, the conventional value (arXiv:cond-mat/9604124), which we take at the phonons' root mean square energy", "program": "dft", "known_error": "In our tests on 39 superconductors it gave 0.3 to 5.5 times the measured transition temperature, and typically 1.3 times, on 20 its λ was typically 1.5 times the value inferred from experiment, and a few metals that hardly superconduct, or don't, got transitions of up to 12 K."}, "notes": ["The DFT code relaxed the crystal again in r²SCAN, where its volume is the same. Linear response gave its harmonic phonons and their coupling to the electrons, on a mesh that stands for a supercell 15 Å wide. The electrons' smearing of 0.4 eV, with which the phonons were calculated, can hide a weak charge-density wave. For the sums over the Fermi surface, the phonons and their coupling were interpolated onto a much denser mesh.", "In our test, V and two compounds of Ni got three to five times their measured transitions, and other crystals that are rich in V, Cr or Ni may too."], "caution": "Some of these results are doubtful; see the notes after them.", "structure": {"cell": {"a": 8.435}, "sites": [["Zr", "12e", 0.2809, 0, 0], ["Ni", "24h", 0, 0.3357, 0.3357], ["Si", "8c", 0.25, 0.25, 0.25]], "relaxed_in": "r²SCAN", "starting_structure": "a calculated one from the Alexandria database"}, "values": {"electron_phonon_coupling_lambda": null, "superconducting_temperature_K": null}, "ground_state": {"method": "r²SCAN", "program": "dft", "energy_above_hull_meV_per_atom": 10, "magnetic_order": "ferromagnetic", "kind_of_order_is_decided_in_this_method": false}, "notes_on_the_results": {"notes": ["No value is given. The ground state has moments, which a run in PBEsol didn't keep, and this calculation is of the crystal without them.", "Its Fermi surface has features that are too fine for the mesh. There were 2 runs, in which the phonons' mesh, the k-points and the Fermi surface's mesh stood for supercells of the following widths. At 15, 29 and 88 Å, the Fermi surface wasn't well resolved, and λ was 0.44. At 15, 29 and 117 Å, the same happened. No larger mesh was tried, by our limits on a calculation's memory and time. The run's numbers follow all the same. They may be far off.", "Coupling: λ = 0.44, with 0.81 states per eV per atom at r²SCAN's Fermi level. The phonons that couple have a logarithmic mean of 20.0 meV and a root mean square of 22.4 meV, so λ⟨ω²⟩ = 222 meV². That product goes inversely as the mass of the atoms that move, so it weighs light atoms most, and compares the strength of scattering only between crystals of like masses. The highest phonon is 51.1 meV.", "Phonons under 20.0 meV give half of λ. By wavevector, the 44% of the zone that couples most strongly gives half. The three lowest of the 66 branches give 6%. By the atoms that move, Zr gives 0.15, Ni gives 0.25 and Si gives 0.04.", "Transition: the isotropic Eliashberg equations give 0.75 K with an assumed repulsion of μ* = 0.13 at the phonons' root mean square energy, 1.5 K with 0.10 and 0.31 K with 0.16. McMillan's formula gives 0.84 K, and Allen and Dynes's 0.85 K.", "The anisotropic equations, which let the gap vary over the Fermi surface as it can in a clean crystal, and follow the density of states away from the Fermi level, give 1.2 K. At a quarter of that temperature, the middle 90% of the states at the Fermi level have gaps of 0.11 to 0.22 meV, a spread of 68% of their mean.", "The coupling makes the electrons 1 + λ = 1.44 times as heavy, and with that their heat capacity over the temperature is γ = 30.16 mJ/(mol K²) per formula unit. The bands alone give a plasma energy of E = 2.0 eV and a Fermi speed of v = 0.16 × 10⁶ m/s, in the mean over directions. Without defects, the London penetration depth is then ħc√(1 + λ)/E = 116 nm. Mitrović's fit gives a superconducting gap of Δ = 0.114 meV for the isotropic transition, and so a coherence length of ħv/(πΔ(1 + λ)) = 208 nm.", "With an eighth of the points on the mesh for the Fermi surface, λ comes out within 1%, and the transition within 0.1 K. The density of states on the mesh for the Fermi surface is 11% below the converged one, so λ is probably about as much too low. The figure that is given for the states at the Fermi level is the converged one, and not the mesh's. These numbers are from the run at 15, 29 and 117 Å.", "The remaining notes are on the crystal's structure and ground state.", "The magnetic order is undecided, since the lowest states are too close to rank with confidence. DFT often gives a metal weak moments that the real one lacks, so this one's may not be real."]}, "run_times": {"this_property": ["r²SCAN single point, 2 runs (22 atoms): 15 s (32 k-points) and 31 s (7×7×7 k-mesh) on 4 vCPUs (Intel Xeon).", "r²SCAN relaxation (22 atoms, 5×5×5 k-mesh, 4 steps): 7 s on 16 vCPUs (Intel Xeon).", "r²SCAN DFPT electron–phonon coupling with its ground state, Boltzmann resistivity and Eliashberg equations, 2 runs (22 atoms, 4×4×4 k-mesh, 2×2×2 q-mesh): 22 min (16×16×16 fine k- and q-mesh) and 24 min (12×12×12 fine k- and q-mesh) on 60 vCPUs (Intel Xeon).", "Together these used 46 vCPU-hours."]}}